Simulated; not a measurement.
{"title": "Ca dissolved in Re", "series": ["Ca in elemental metals, on the host's site", "Guests in Re, on the host's site"], "method": "Plane-wave PAW DFT in our DFT code, in a neutral periodic cell of the ideal crystal, of fixed size, at 0 K, with no zero-point energy or spin–orbit coupling. The learned potential PET-OMat-S 1.0 proposed starting structures, and gives none of the values. r²SCAN relaxed them with quicker settings: a 2×2×2 k-mesh, a smearing of 0.2 eV, coarser grids, larger cores for a host's late metals, and plane waves that fade out around 390 eV. r²SCAN's energies are single points at those structures, on a 6×6×5 mesh (interpolated from a coarser one) with that cutoff at 450 eV and a search for lower electronic and magnetic states, and are extrapolated from a smearing of 0.1 eV to none. PBEsol, RPBE and optB86b-vdW gave single points on the coarse mesh, with spin only where r²SCAN has moments and with those structures stretched to each one's own lattice, and take r²SCAN's correction for the mesh.", "definitions": "A solution energy is that of putting one guest atom in the crystal, and is positive where that costs energy. The guest comes from face-centred cubic Ca. A removed host atom joins the host. A relaxation volume is by how much the defect would swell the crystal at a fixed shape (which the bulk modulus also assumes), from the cell's pressure. The strain energy is roughly what that swelling would take off the solution energy, and hasn't been taken off. A route's highest saddle includes the making of any vacancy, and so is its activation energy in equilibrium, along its easiest direction. Routes and sites that aren't listed aren't compared, and may be lower.", "known_errors": "These solution energies haven't been checked against measurements. In metals, solutes' activation energies by vacancies were on average 6% off the measured ones, and their differences 74%. That misses our mark for the differences. In tests, a final mesh 1.6 times as dense moved 9 solution energies by 0.03 eV on average (0.9% of their size, and 0.06 eV at most). Cells of twice the size moved 15 solution energies by 0.05 eV on average (1.4% of their size, and 0.19 eV at most). VASP in our DFT code's place moved 9 solution energies by 0.01 eV on average (0.3% of their size, and 0.03 eV at most).", "doubts": ["Some of these results are doubtful; see the notes after them."], "host": {"name": "Re", "structure": "hexagonal close-packed", "space_group": "P6_3/mmc (194)", "r²SCAN lattice constants, Å": [2.759, 2.759, 4.46], "r²SCAN bulk modulus, GPa": 387, "supercell": "96 sites, at least 11.04 Å from their images"}, "sites": {"on the Re site": {"solution energy, eV": {"r²SCAN": 4.09, "PBEsol": 4.04, "RPBE": 4.11, "optB86b-vdW": 3.78}, "agreement": "r²SCAN, PBEsol, RPBE and optB86b-vdW put it from 3.78 to 4.11 eV, a spread of 8% of r²SCAN's value.", "in r²SCAN": {"guest's nearest atoms' distances, Å": {"Re": [2.84, 2.84, 2.85, 2.85, 2.85, 2.85, 2.85, 2.86, 2.86, 2.86, 2.86, 2.86]}, "guest's Bader charge, e": 1.13, "guest's Bader volume, Å³": 10.0, "guest's moment, μB": 0.0, "relaxation volume, Å³": 7.8, "those distances in the perfect crystal, Å": {"Re": [2.74, 2.74, 2.74, 2.74, 2.74, 2.74, 2.76, 2.76, 2.76, 2.76, 2.76, 2.76]}, "guest's distance from the site, Å": 0.01, "largest move of a host atom, Å": 0.13, "strain energy of the fixed cell, eV": 0.05, "atoms around the guest (x y z from it, Å)": "Re 1.45 -2.45 0.00; Re 2.84 -0.02 0.00; Re -1.47 -2.44 0.00; Re -2.85 -0.03 0.00; Re 1.40 -0.80 2.36; Re 1.38 2.50 0.00; Re 1.40 -0.80 -2.36; Re -1.40 2.49 0.00; Re -1.41 -0.80 -2.35; Re -1.42 -0.80 2.35; Re -0.01 1.63 2.35; Re -0.01 1.63 -2.35"}}}, "compared": {"each route's highest saddle over the guest on its lowest site, eV": {"by vacancies": {"r²SCAN": 4.0, "PBEsol": 4.34, "RPBE": 3.85, "optB86b-vdW": 4.17}}}, "notes_on_the_results": {"doubts": ["In r²SCAN the guest and a vacancy on the Re sites still attract by 0.21 eV when 4.77 Å apart. If that comes from the cell's size, that site's solution, binding and activation energies are off by up to as much.", "The route by vacancies has doubts, which its own record lists."]}, "run_times": ["r²SCAN relaxation of the perfect supercell, in our DFT code (96 atoms): 49 s on 16 vCPUs (AMD EPYC).", "r²SCAN single points at the full cutoff, on the fine mesh with a search for lower electronic states, and on the coarse mesh, in our DFT code (96 atoms): 520 s on 16 vCPUs (AMD EPYC).", "single points in PBEsol, RPBE, optB86b-vdW, in our DFT code (96 atoms): 114 s on 8 vCPUs (AMD EPYC).", "relaxations of a reference crystal or molecule in each functional, in our DFT code, 4 runs (2 to 4 atoms): 7 to 19 s each on 8 vCPUs (AMD EPYC, Intel Xeon 6975P-C).", "a search for single sites' forms with the learned potential PET-OMat-S 1.0, which only proposes structures (96 atoms): 58 s on 4 vCPUs (AMD EPYC).", "r²SCAN relaxations of one site, in our DFT code (96 atoms): 101 s on 8 vCPUs (AMD EPYC 9755).", "r²SCAN single points at the full cutoff, on the fine mesh with a search for lower electronic states, and on the coarse mesh, in our DFT code (96 atoms): 34 s on one H100.", "single points in PBEsol, RPBE, optB86b-vdW, in our DFT code (96 atoms): 11 s on one H100."]}